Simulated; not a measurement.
{"formula": "HfZrS4", "space_group": "C2/m", "property": "relaxed structure and formation energy", "method": {"name": "r²SCAN+rVV10", "program": "dft", "known_error": "On layered crystals in our tests, it missed measured formation enthalpies by 0.08 eV per atom and volumes by 1.9% on average. Its competing phases and elements may have used any of our builds. Put on one zero, their energies agreed within 0.13 meV per atom in nine of ten, but about one magnetic run in fifty ended in another state."}, "notes": ["A learned potential took the relaxation's first steps, and DFT finished it. No distortion of lower symmetry was looked for, except any that an order of spins or orbitals brings, so the crystal may be unstable against one.", "The values with spin–orbit coupling rest on a further run, with no atom moved. All the others leave it out.", "The hull is built from a list of measured and predicted phases of these elements, in the same method. Most of those were relaxed by a learned potential and then loosely by DFT, which in a few left the potential's cell as it was.", "In our tests the cohesive energies of 22 transition metals missed by 0.4 eV per atom on average, and a compound carries its elements' errors in proportion.", "A label such as S1 counts that element's sites, in the structure's order.", "The formation energy is relative to hcp Hf, ω-Zr (lower in r²SCAN+rVV10 than its usual form) and orthorhombic S₈.", "Our list of phases has no other structure of this formula, so none was compared.", "The gap in r²SCAN+rVV10 is typically 20 to 30% too narrow, by our tests."], "values": {"formation_energy_eV_per_atom": -1.793, "energy_above_hull_meV_per_atom": 8, "cohesive_energy_eV_per_atom": 5.96, "band_gap_eV": 1.15, "gap_is_direct": false, "least_direct_gap_eV": 1.37, "density_g_per_cm3": 4.76, "volume_Å3_per_atom": 23.15, "magnetic_order": "none", "formation_energy_with_spin_orbit_eV_per_atom": -1.792, "band_gap_with_spin_orbit_eV": 1.14, "least_direct_gap_with_spin_orbit_eV": 1.31, "dimensions_of_bonding": 2, "is_polar": false, "nearest_neighbours_Å": {"Hf–S": 2.54, "Zr–S": 2.56}, "neighbours": {"Hf": "6 S (2 at 2.54 and 4 at 2.55 Å) [HfS₆ octahedron]", "Zr": "6 S (4 at 2.56 and 2 at 2.57 Å) [ZrS₆ octahedron]", "S1": "1 Hf at 2.54 Å and 2 Zr at 2.56 Å", "S2": "2 Hf at 2.55 Å and 1 Zr at 2.57 Å"}, "shortest_distances_of_other_pairs_Å": {"Hf–Hf": 3.66, "Zr–Zr": 3.66, "Hf–Zr": 3.66}, "lowest_mixture_of_other_formulas": [{"formula": "HfS2", "space_group": "P-3m1", "share_of_atoms": 0.5, "formation_energy_eV_per_atom": -1.806, "structure_is_from": "the Materials Project"}, {"formula": "ZrS2", "space_group": "P-3m1", "share_of_atoms": 0.5, "formation_energy_eV_per_atom": -1.796, "structure_is_from": "the Materials Project"}], "energy_above_that_mixture_meV_per_atom": 8}, "structure": {"cell": {"a": 12.184, "b": 3.655, "c": 6.333, "beta": 99.98}, "sites": [["Hf", "2a", 0, 0, 0], ["Zr", "2d", 0, 0.5, 0.5], ["S", "4i", 0.1201, 0, 0.3706], ["S", "4i", 0.3804, 0, 0.1241]], "relaxed_in": "r²SCAN+rVV10", "before_relaxation": {"source": "a calculated one from the Alexandria database", "space_group": "C2/m", "cell": {"a": 13.67, "b": 3.668, "c": 6.355, "beta": 97.92}, "sites": [["Hf", "2a", 0, 0, 0], ["Zr", "2d", 0, 0.5, 0.5], ["S", "4i", 0.1075, 0, 0.3618], ["S", "4i", 0.3931, 0, 0.1318]]}}, "notes_on_the_results": {"notes": ["Through its 6 S, Hf shares edges with 2 Hf and 4 Zr. Through its 6 S, Zr shares edges with 4 Hf and 2 Zr.", "The strongest bonds, judged by their lengths, form layers, and the shortest contact between those is S–S at 3.76 Å.", "No moments survive from a start with parallel spins.", "The band gap is indirect, from a point near k = (0.07, 0.07, −0.2) to the zone-boundary point k = (1, 0, 0). The least direct gap lies at the zone-boundary point k = (1, 0, 0). Here k is in the reciprocal axes of the conventional cell."]}, "run_times": {"relaxation_and_ground_state": ["The learned potential PET-MAD, first guess at the structure, which DFT may not use (6 atoms): 12 s on 4 vCPUs (AMD EPYC).", "r²SCAN+rVV10 single point, 2 runs (6 atoms): 5 s (48 k-points) and 10 s (72 k-points, spin-polarised) on 4 vCPUs (AMD EPYC).", "r²SCAN+rVV10 relaxation (6 atoms, 72 k-points, 8 steps): 18 s on 4 vCPUs (AMD EPYC).", "r²SCAN+rVV10 relaxation (6 atoms, 270 k-points, 5 steps): 10 s on 16 vCPUs (AMD EPYC).", "r²SCAN+rVV10 single point with band energies, 2 runs (6 atoms, 80 k-points): 9 s (bands at 49 k-points) and 12 s (bands at 143 k-points) on 4 vCPUs (AMD EPYC).", "r²SCAN+rVV10+SOC single point with band energies (6 atoms, 48 k-points, bands at 11 k-points): 7 s on 16 vCPUs (AMD EPYC).", "Together these used 8.9 vCPU-minutes."]}}